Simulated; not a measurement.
{"formula": "Cs3Rb(SeO3)2", "space_group": "P-3m1", "property": "effective masses", "method": {"name": "r²SCAN+rVV10 without spin–orbit coupling or phonons, as the bare bands' conductivity masses, averaged over each edge's carriers at 300 K", "program": "The DFT code and BoltzTraP2 26.3.1", "known_error": "We have no test on bands as narrow as its holes', whose masses depend strongly on the functional, and whose real carriers often hop as small polarons, while in our tests the electrons' masses of 12 semiconductors were 8% off HSE06's."}, "notes": ["A carrier's mass is the harmonic mean over directions.", "The distance to the next band is the least at one k-point, among the states within 0.1 eV of the edge.", "The remaining notes are on the crystal's structure and ground state.", "The gap in r²SCAN+rVV10 is typically 20 to 30% too narrow, by our tests."], "structure": {"cell": {"a": 6.447, "c": 7.745}, "sites": [["Cs", "1a", 0, 0, 0], ["Cs", "2d", "1/3", "2/3", 0.3447], ["Rb", "1b", 0, 0, 0.5], ["Se", "2d", "1/3", "2/3", 0.8143], ["O", "6i", 0.1959, 0.8041, 0.7212]], "relaxed_in": "r²SCAN+rVV10", "starting_structure": "a calculated one from the Alexandria database"}, "values": {"electron_mass_mₑ": 2.7, "electron_masses_by_direction_mₑ": {"in the ab plane": 2.5, "along c": 3.2}, "electron_density_of_states_mass_mₑ": 4.7, "effective_density_of_conduction_states_at_300_K_per_cm3": 2.5e+20, "conduction_bottom_at": "K", "distance_to_the_next_conduction_band_eV": 0.0, "hole_mass_mₑ": 4.7, "hole_masses_by_direction_mₑ": {"in the ab plane": 10, "along c": 2.3}, "hole_density_of_states_mass_mₑ": 9.9, "effective_density_of_valence_states_at_300_K_per_cm3": 7.8e+20, "valence_top_at": "L", "distance_to_the_next_valence_band_eV": 0.0}, "ground_state": {"method": "r²SCAN+rVV10", "program": "dft", "energy_above_hull_meV_per_atom": 0, "magnetic_order": "none"}, "run_times": {"this_property": ["r²SCAN+rVV10 single point with band energies, 2 runs (12 atoms, 36 k-points): 8 s (bands at 25 k-points) and 15 s (bands at 31 k-points) on 4 vCPUs.", "r²SCAN+rVV10 single point with band energies, 3 runs (12 atoms, 36 k-points): from 14 s (bands at 210 k-points) to 66 s (bands at 320 k-points) on 16 vCPUs (Intel Xeon), summing to 1.9 min.", "BoltzTraP2, band interpolation and Boltzmann transport (12 atoms, 7 bands, 226 irreducible k-points): 5 s on 4 vCPUs (Intel Xeon).", "Together these used 33 vCPU-minutes."]}}